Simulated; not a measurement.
{"formula": "TiAl2", "space_group": "I4_1/amd", "property": "vacancy", "of": {"defect": "Al vacancy", "site": ["Al", "8e", 0, 0.25, 0.125], "charge": 0}, "method": {"name": "r²SCAN supercell, relaxed in a fixed cell", "program": "dft", "known_error": "In 25 pure metals the vacancy's energy was 0.3 eV from the measured one on average and up to 1.1 eV off; no alloy or metallic compound was checked, and of magnetic compounds only two oxides, whose O vacancies were 0.3 and 0.9 eV too high."}, "notes": ["It is in a supercell of 108 atoms that repeats every 11.8 Å.", "In the compound the chemical potential of Al is at most its element's, and wherever it is lower, the vacancy costs less by as much.", "An element's sites are numbered in the order in which the structure lists them."], "values": {"formation_energy_with_its_atom_put_in_its_element_eV": 2.03, "the_same_with_no_atom_moved_eV": 2.16, "element_as": "fcc Al (space group Fm-3m)", "change_of_net_moment_muB": 0.0}, "structure": {"origin_choice": 2, "cell": {"a": 3.95, "c": 24.167}, "sites": [["Ti", "8e", 0, 0.25, 0.2971], ["Al", "8e", 0, 0.25, 0.125], ["Al", "8e", 0, 0.25, 0.7887]], "relaxed_in": "r²SCAN", "starting_structure": "a calculated one from the Materials Project"}, "ground_state": {"method": "r²SCAN", "program": "dft", "energy_above_hull_meV_per_atom": 0, "magnetic_order": "none"}, "notes_on_the_results": {"notes": ["Of the sites that DFT relaxed, the cheapest is Al1.", "Relaxing moves the nearest atoms: 4 Ti by 0.04 Å outwards on average; 8 Al by 0.05 Å inwards on average.", "A learned potential (PET-OMat) gave DFT its first guesses, and found no other low minimum by pushing the atoms around this vacancy. Also relaxed: Al2, 0.57 eV higher (its largest move is Al's 0.06 Å). That comparison is only on the relaxation's coarser k-points."]}, "run_times": {"this_property": ["The learned potential PET-OMat, relaxations of a supercell with a vacancy (107 atoms, 2 defect positions): 62 s on 16 vCPUs (AMD EPYC).", "r²SCAN relaxation in a fixed cell, 3 runs (16 k-points): from 57 s (108 atoms, 4 steps) to 77 s (107 atoms, 4 steps) on 16 vCPUs (Intel Xeon), summing to 3.4 min.", "r²SCAN single point, 7 runs (107 atoms): from 52 s (16 k-points) to 3.5 min (5×5×5 k-mesh) on 16 vCPUs, summing to 12 min.", "r²SCAN single point, 2 runs (12 atoms): 5 s (144 k-points) and 20 s (1,125 k-points) on 4 vCPUs.", "Together these used 4.3 vCPU-hours.", "Its runs, timed or not, include those on the perfect crystal, but not any shared ones behind its element's energy."]}}